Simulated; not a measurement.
{"formula": "WMo", "space_group": "Fd-3m", "property": "dilute substitutional solute", "of": {"solute": "Sn"}, "method": {"name": "r²SCAN supercell, relaxed in a fixed cell and corrected for its strain", "program": "dft", "known_error": "In pure non-magnetic metals, plain r²SCAN missed 22 measured heats of solution by 0.13 eV on average and up to 0.5, 32 changes of volume by 0.6 Å³ and up to 3.8, with transition metals' the worst, and 18 bindings with a vacancy by 0.07 eV and up to 0.2, and all three heats at saturation were 0.3 to 0.7 eV too high; no compound was checked."}, "notes": ["One atom of Sn took the place of one of W or Mo in a supercell of 64 atoms that repeats every 10.9 Å, and the atoms were relaxed in the fixed cell. Each of two unlike sites was calculated.", "No site between the atoms was calculated. Each relaxation kept its starting symmetry, so a lower form with less would have been missed. Zero-point motion and the entropy of vibrations are left out.", "The values leave out spin–orbit coupling."], "values": {"replaces": "W", "heat_of_solution_from_its_element_eV": 1.25, "chemical_potential_of_the_replaced_atom_for_that_heat_from_its_element_eV": 0.0, "heat_of_solution_at_saturation_eV": 1.25, "change_of_volume_Å3_per_solute_atom": 3.6, "strongest_binding_with_a_neighbouring_vacancy_eV": 0.87, "that_vacancy_is_of": "W"}, "structure": {"origin_choice": 2, "cell": {"a": 6.32}, "sites": [["W", "8a", 0.125, 0.125, 0.125], ["Mo", "8b", 0.375, 0.375, 0.375]], "relaxed_in": "r²SCAN", "starting_structure": "an ordered model of a disordered alloy, made by putting other elements into a structure from the Materials Project or the Crystallography Open Database and relaxing it with the learned potential PET-OMat"}, "ground_state": {"method": "r²SCAN", "program": "dft", "energy_above_hull_meV_per_atom": 7, "magnetic_order": "none"}, "notes_on_the_results": {"notes": ["Its heat of solution on W is 1.25 eV, counted from grey Sn (space group Fd-3m). That is for the growth of the host that favours the solute most, with a chemical potential, counted from the element at 0 K, of 0.00 eV for W, in equilibrium with solid WMo₃ from OQMD. It would be 1.37 eV on Mo, in the growth that favours each. None of the compounds of Sn that were calculated would form first in that growth, so the heat at saturation is the same. The higher that is, the less dissolves. r²SCAN puts grey tin about 0.1 eV too low beside the metal, which raises a heat that is counted from it.", "Relaxing moves the nearest atoms: 4 W by 0.07 Å outwards on average; 10 Mo by 0.02 Å outwards on average. By the cell's stress and the host's bulk modulus, each atom of Sn would swell the crystal by 3.6 Å³, or 23% of a mean atom's volume. No moment was put on the solute.", "Its binding energy with a vacancy of W at 2.74 Å is 0.87 eV, so they attract. There the Sn, which is on W, moves 0.26 Å towards the empty site. With other neighbours it is 0.74 eV for Mo at 2.74 Å and −0.02 eV for Mo at 3.16 Å. Each is counted from the solute and the vacancy in cells of their own, with every cell corrected for its strain. A lone vacancy takes 3.27 eV on Mo and 3.37 eV on W, in the growth for which the heat of solution is given.", "The remaining notes are on the crystal's structure and ground state.", "The crystal lies 7 meV per atom above another structure of this formula, one from OQMD in space group Pm-3m."]}, "run_times": {"this_property": ["Choice of a supercell: 4 s on 16 vCPUs (AMD EPYC).", "r²SCAN single point, 3 runs (4 atoms, 3,456 k-points): 6 to 9 s each on 4 vCPUs (AMD EPYC), summing to 24 s.", "r²SCAN single point, 14 runs: from 56 s (64 atoms, 3×3×3 k-mesh, spin-polarised) to 4.2 min (63 atoms, 6×6×6 k-mesh) on 16 vCPUs (AMD EPYC), summing to 28 min.", "r²SCAN relaxation in a fixed cell, 14 runs (3×3×3 k-mesh): from 29 s (64 atoms, 3 steps) to 1.7 min (63 atoms, 7 steps) on 16 vCPUs (AMD EPYC), summing to 13 min.", "Together these used 11 vCPU-hours.", "Its runs, timed or not, include those on the perfect crystal, but not any shared ones behind its elements' energies and its competing phases."]}}